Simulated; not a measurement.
{"guest": "Cl", "face": "hexagonal MoSi₂(10-11)", "about": "Cl in place of Si, from the face inwards. That bears on whether it gathers at the face of a growing film of MoSi2, or is buried in it. The face was cut from the crystal with a = 4.61, c = 6.60 Å, with Si outermost.", "method": "Plane-wave PAW DFT in VASP 6.6.1, with its usual datasets at 450 eV. rev-vdW-DF2 made the structures, from the proposals of the learned potential PET-MAD. RPBE, BEEF-vdW and r²SCAN+rVV10 are single points on those, with all lengths scaled to each one's own lattice. The face is an ideal one, in a small cell with no other defect, and energies are electronic unless they say otherwise. The slab is Mo18Si40, 10.2 Å thick with its lowest 18 atoms held, in a cell of 0.71 nm² by 23.8 Å. Its k-mesh is 3×3 for structures and 4×4 shifted for energies, which are extrapolated from a Gaussian smearing of 0.2 eV, and have a dipole correction. The slab's runs have no spin, and each state was tested for a magnet from one start in rev-vdW-DF2. Against rev-vdW-DF2's, lengths are +0.5% in RPBE, +0.0% in BEEF-vdW, -0.5% in r²SCAN+rVV10. The guest is counted from HCl less ½ H2, in the gas, and the atom that it replaces from solid Si, which needn't be in equilibrium with this compound.", "search": "One Si atom was replaced in each of 4 of its planes. At each site, PET-MAD relaxed 32 starts up to 1.5 Å off the site, and DFT the lowest one or two that stayed within 2.4 Å of it and left the other atoms on theirs. Any structure in which whole planes of the film had slid was set aside, even if lower, since these values are for the unfaulted film. The guest may be lower between the atoms, on top of the face, or where a neighbour has filled the site, none of which is sought here, and nor is any barrier.", "known_errors": ["Our check against measurements, mostly quoted ones, had only lone atoms in pure metals, with no halogen and only two on a lattice site. It added the interstitials' zero-point energies. For the deepest H's energy against the enthalpy of solution in the bulk, in 14 cases (H), rev-vdW-DF2 was off by a mean 0.11 eV (24% of their mean size), and by 21% in the changes between them, which met our mark. The first figure is 42% in RPBE, 52% in BEEF-vdW and 23% in r²SCAN+rVV10. For the face's state against the deepest, beside the enthalpy of segregation, in 15 cases (C, S, Si and H), rev-vdW-DF2 was off by a mean 0.29 eV (23% of their mean size), and by 56% in the changes between them, which missed our mark. The first figure is 25% in RPBE, 25% in BEEF-vdW and 30% in r²SCAN+rVV10. Those on a lattice site were off by 0.70 eV (50%) and 0.75 eV (79%), against measurements that we had marked beforehand as weak.", "In random samples, the differences between a case's states and tops moved by a mean 0.01 eV (1% of their mean size) and at most 0.10 eV, in 174 cases, with two more k-points each way in rev-vdW-DF2. Lone atoms' formation energies then moved by a mean 0.01 eV (1% of their mean size) and at most 0.14 eV, in 171 cases. The Bader charges' grid wasn't tested.", "Our DFT code, a second code with its own datasets, differed on the energies between states and tops by a mean 0.02 eV (1% of their mean size) and at most 0.14 eV, in 122 cases, and in r²SCAN+rVV10 by a mean 0.02 eV (1% of their mean size) and at most 0.15 eV, in 122 cases. It didn't repeat the formation energies.", "On lattice sites, a larger slab moved those differences in rev-vdW-DF2 by a mean 0.11 eV (13% of their mean size) and at most 0.53 eV, in 18 cases, and the formation energies by a mean 0.09 eV (5% of their mean size) and at most 0.59 eV, in 20 cases.", "Between the atoms, a larger slab moved those differences in rev-vdW-DF2 by a mean 0.08 eV (4% of their mean size) and at most 0.37 eV, in 9 cases, and the formation energies by a mean 0.05 eV (4% of their mean size) and at most 0.20 eV, in 9 cases.", "With three times the starts, on the same potential, 1 of 119 states and 1 of 15 tops were new or over 0.05 eV lower."], "sites": [{"site_under_the_outermost_atoms_Å": 0.0, "the_guest_lies": "beside or over the vacancy, rather than in it", "formation_energy_eV": {"rev-vdW-DF2": -0.26, "RPBE": 0.07, "BEEF-vdW": -0.2, "r²SCAN+rVV10": -0.32, "range": "0.39 eV, 184% of their mean size", "signs": "differ"}, "energy_over_that_at_4.5_Å_eV": {"rev-vdW-DF2": -4.28, "RPBE": -4.73, "BEEF-vdW": -4.74, "r²SCAN+rVV10": -4.82, "range": "0.54 eV, 12% of their mean size", "signs": "agree"}, "in_rev-vdW-DF2": {"move_off_the_site_Å": 2.18, "height_over_the_clean_face's_outermost_atoms_Å": 1.02, "nearest_neighbours_Å": {"Si": [2.23], "Mo": [2.6]}, "bader_charge_e": -0.66, "largest_move_of_a_film_atom_Å": 0.2, "it_and_its_neighbours_Å": "Cl 0.00 0.00 1.02; Si 1.46 0.50 -0.59; Mo -0.43 -1.26 -1.21"}}, {"site_under_the_outermost_atoms_Å": 0.6, "the_guest_lies": "beside or over the vacancy, rather than in it", "formation_energy_eV": {"rev-vdW-DF2": -0.25, "RPBE": 0.26, "BEEF-vdW": -0.12, "r²SCAN+rVV10": -0.29, "range": "0.55 eV, 239% of their mean size", "signs": "differ"}, "energy_over_that_at_4.5_Å_eV": {"rev-vdW-DF2": -4.27, "RPBE": -4.55, "BEEF-vdW": -4.66, "r²SCAN+rVV10": -4.8, "range": "0.53 eV, 12% of their mean size", "signs": "agree"}, "in_rev-vdW-DF2": {"move_off_the_site_Å": 1.42, "height_over_the_clean_face's_outermost_atoms_Å": 0.25, "nearest_neighbours_Å": {"Mo": [2.46, 2.52]}, "bader_charge_e": -0.57, "largest_move_of_a_film_atom_Å": 1.04, "it_and_its_neighbours_Å": "Cl 0.00 0.00 0.25; Mo 1.11 -0.94 -1.73; Mo -2.01 -0.59 -1.16"}}, {"site_under_the_outermost_atoms_Å": 2.7, "outcome": "No minimum was found with the guest on that site. DFT's starts ended 2 with one of the film's atoms moved by over 1.5 Å."}, {"site_under_the_outermost_atoms_Å": 4.5, "the_guest_lies": "in the site", "formation_energy_eV": {"rev-vdW-DF2": 4.02, "RPBE": 4.8, "BEEF-vdW": 4.54, "r²SCAN+rVV10": 4.5, "range": "0.78 eV, 17% of their mean size", "signs": "agree"}, "in_rev-vdW-DF2": {"move_off_the_site_Å": 0.29, "height_over_the_clean_face's_outermost_atoms_Å": -4.37, "nearest_neighbours_Å": {"Mo": [2.43, 2.54, 2.54, 2.92, 2.93], "Si": [2.63, 2.78, 2.8, 2.84, 2.85, 2.94]}, "bader_charge_e": -0.67, "largest_move_of_a_film_atom_Å": 0.42, "it_and_its_neighbours_Å": "Cl 0.00 0.00 -4.37; Mo 2.26 0.85 -4.59; Mo 1.14 -1.89 -5.64; Mo -1.55 -0.28 -2.38; Si -0.26 -2.40 -3.32; Si 0.93 0.46 -1.80; Si -1.40 -1.46 -6.30; Si -1.57 2.17 -3.42; Si 1.14 0.60 -6.92; Mo -2.75 0.61 -5.14; Mo -0.18 2.60 -5.71; Si 2.27 -1.55 -3.32"}}], "doubts": ["Some of these results are doubtful; see the notes after them."], "notes_on_the_results": {"doubts": ["The state at 0.0 Å isn't the lowest that was found. A structure with the guest over 2.4 Å from the site lies 0.04 eV lower, in rev-vdW-DF2 on the structures' mesh, and such structures weren't sought for themselves."]}, "run_times": ["rev-vdW-DF2 single points on a crystal at several volumes in VASP, 2 runs (2 to 9 atoms): 395 to 502 s each on 16 vCPUs (AMD EPYC, Intel Xeon).", "RPBE single points on a crystal at several volumes in VASP, 2 runs (2 to 9 atoms): 23 to 166 s each on 16 vCPUs (AMD EPYC, Intel Xeon).", "BEEF-vdW single points on a crystal at several volumes in VASP, 2 runs (2 to 9 atoms): 395 to 733 s each on 16 vCPUs (AMD EPYC).", "r²SCAN+rVV10 single points on a crystal at several volumes in VASP, 2 runs (2 to 9 atoms): 367 to 584 s each on 16 vCPUs (AMD EPYC).", "a search with the learned potential PET-MAD, 5 runs (58 atoms): 49 to 114 s each on 16 vCPUs (AMD EPYC).", "rev-vdW-DF2 relaxation of a slab in VASP, with the learned potential PET-MAD choosing the steps, 10 runs (58 atoms): 320 to 1,590 s each on 16 vCPUs (AMD EPYC, Intel Xeon).", "rev-vdW-DF2 single point on a slab in VASP, with Bader's charges by critic2, 8 runs (58 atoms): 423 to 1,265 s each on 16 vCPUs (AMD EPYC, Intel Xeon).", "RPBE, BEEF-vdW and r²SCAN+rVV10 single points on a slab in VASP, 4 runs (58 atoms): 1,697 to 2,508 s each on 16 vCPUs (AMD EPYC, Intel Xeon).", "rev-vdW-DF2 test for spin in VASP, 4 runs (58 atoms): 812 to 1,363 s each on 16 vCPUs (AMD EPYC).", "rev-vdW-DF2 relaxation of a molecule, and its single points in four functionals, in VASP, 2 runs (2 atoms): 132 to 182 s each on 16 vCPUs (AMD EPYC)."]}